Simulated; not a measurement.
{"formula": "Sr3Ca4Au4", "space_group": "Immm", "property": "relaxed structure and formation energy", "method": {"name": "r²SCAN", "program": "our DFT code", "known_error": "On alloys and other crystals with few anions or none in our tests, it missed measured formation enthalpies by 0.05 eV per atom and volumes by 1.5% on average. Its competing phases and elements may have used any of our builds. Put on one zero, their energies agreed within 0.13 meV per atom in nine of ten, but about one magnetic run in fifty ended in another state."}, "notes": ["A learned potential took the relaxation's first steps, and DFT finished it. No distortion of lower symmetry was looked for, except any that an order of spins or orbitals brings, so the crystal may be unstable against one.", "The values with spin–orbit coupling rest on a further run, with no atom moved. All the others leave it out.", "The hull is built from a list of measured and predicted phases of these elements, in the same method. Most of those were relaxed by a learned potential and then loosely by DFT, which in a few left the potential's cell as it was.", "In our tests the cohesive energies of 22 transition metals missed by 0.4 eV per atom on average, and a compound carries its elements' errors in proportion.", "The states at the Fermi level are averaged over about 0.1 eV.", "A label such as Sr1 counts that element's sites, in the structure's order.", "The formation energy is relative to fcc Sr (ferromagnetic in r²SCAN, unlike the real metal; the moments lower that metal by about 8 meV per Sr atom), fcc Ca and fcc Au.", "Our list of phases has no other structure of this formula, so none was compared."], "values": {"formation_energy_eV_per_atom": -0.639, "energy_above_hull_meV_per_atom": 34, "cohesive_energy_eV_per_atom": 3.13, "band_gap_eV": 0.0, "states_at_fermi_level_per_eV_per_atom": 0.7, "unenhanced_sommerfeld_coefficient_mJ_per_K2_per_mol_of_atoms": 1.65, "density_g_per_cm3": 5.93, "volume_Å3_per_atom": 30.81, "magnetic_order": "none", "formation_energy_with_spin_orbit_eV_per_atom": -0.649, "band_gap_with_spin_orbit_eV": 0.0, "states_at_fermi_level_with_spin_orbit_per_eV_per_atom": 0.73, "dimensions_of_bonding": 3, "is_polar": false, "nearest_neighbours_Å": {"Ca–Au": 3.05, "Sr–Au": 3.34}, "neighbours": {"Sr1": "4 Au at 3.41 Å and 8 Ca at 4.03 Å", "Sr2": "6 Au (2 at 3.34 and 4 at 3.41 Å), 1 Sr at 3.54 Å and 4 Ca at 3.77 Å", "Ca": "4 Au (2 at 3.05, 1 at 3.06 and 1 at 3.20 Å), 3 Ca (1 at 3.51 and 2 at 3.62 Å) and 4 Sr (2 at 3.77 and 2 at 4.03 Å)", "Au1": "2 Ca at 3.06 Å (146° apart) and 6 Sr at 3.41 Å", "Au2": "6 Ca (4 at 3.05 and 2 at 3.20 Å) and 2 Sr at 3.34 Å"}, "shortest_distances_of_other_pairs_Å": {"Au–Au": 3.96}, "lowest_mixture_of_other_formulas": [{"formula": "SrCaAu", "space_group": "Pbca", "share_of_atoms": 0.62, "formation_energy_eV_per_atom": -0.623, "structure_is_from": "Alexandria"}, {"formula": "Sr2Ca3Au4", "space_group": "P2_1/c", "share_of_atoms": 0.297, "formation_energy_eV_per_atom": -0.801, "structure_is_from": "Alexandria"}, {"formula": "Ca7Au3", "space_group": "Pnma", "share_of_atoms": 0.083, "formation_energy_eV_per_atom": -0.596, "structure_is_by_analogy": true}], "energy_above_that_mixture_meV_per_atom": 34}, "structure": {"cell": {"a": 4.289, "b": 9.256, "c": 17.076}, "sites": [["Sr", "2a", 0, 0, 0], ["Sr", "4j", 0.5, 0, 0.3965], ["Ca", "8l", 0, 0.3106, 0.3286], ["Au", "4h", 0, 0.2139, 0.5], ["Au", "4i", 0, 0, 0.2465]], "relaxed_in": "r²SCAN", "before_relaxation": {"source": "a calculated one from the Alexandria database", "space_group": "Immm", "cell": {"a": 4.319, "b": 9.343, "c": 17.125}, "sites": [["Sr", "2a", 0, 0, 0], ["Sr", "4j", 0.5, 0, 0.3951], ["Ca", "8l", 0, 0.3104, 0.3287], ["Au", "4h", 0, 0.2125, 0.5], ["Au", "4i", 0, 0, 0.2456]]}}, "repeats": [{"of": "relaxation and ground state", "report": ["VASP relaxed Sr₃Ca₄Au₄ again in r²SCAN, from our DFT code's structure but with its own starting spins, with VASP's own PAW files and energies of the elements. Our DFT code's values are in brackets.", "It has space group Immm, with a = 4.282 Å (4.289 Å), b = 9.256 Å (9.256 Å), c = 17.076 Å (17.076 Å), and no atom shifted by more than 0.004 Å within the cell.", "Formation energy: −0.644 eV per atom (−0.639).", "Volume: 30.76 Å³ per atom (30.81).", "Gap: 0.00 eV (0.00)."], "run_times": {"this_calculation": ["The learned potential PET-OMat, finite-difference Hessian to precondition DFT's relaxation, 3 runs (11 atoms): 6 to 13 s each on 4 vCPUs (AMD EPYC), summing to 31 s."]}}], "notes_on_the_results": {"notes": ["The Ca₇Au₃ in the mixture lies 2 meV per atom below a measured form, which is in space group Pbca (COD 1510484).", "The relaxed crystal is itself among the listed phases, one from Alexandria.", "No lower state came from starting with parallel spins. The first, coarse run had moments, which died in the relaxation."]}, "run_times": {"relaxation_and_ground_state": ["The learned potential PET-MAD, first guess at the structure, which DFT may not use (11 atoms): 12 s on 4 vCPUs (AMD EPYC).", "Our DFT code, r²SCAN single point, 4 runs (11 atoms): from 16 s (120 k-points, light settings) to 31 s (120 k-points, spin-polarised, light settings) on 4 vCPUs (AMD EPYC), summing to 1.7 min.", "Our DFT code, r²SCAN single point (11 atoms, 288 k-points): 10 s on 16 vCPUs (AMD EPYC).", "Our DFT code, r²SCAN relaxation, 2 runs (11 atoms, 135 k-points, spin-polarised, 5 steps): 26 s each on 16 vCPUs (AMD EPYC).", "Our DFT code, r²SCAN single point with band energies (11 atoms, 135 k-points, bands at 136 k-points): 12 s on 16 vCPUs (AMD EPYC).", "Our DFT code, r²SCAN single point with density of states (11 atoms, 80 k-points, 640-point k-mesh for the density of states): 23 s on 16 vCPUs (AMD EPYC).", "Our DFT code, r²SCAN+SOC single point with density of states (11 atoms, 80 k-points, 640-point k-mesh for the density of states): 48 s on 16 vCPUs (AMD EPYC).", "Together these used 46 vCPU-minutes."]}}